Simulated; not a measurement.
{"film": "Ir", "face": "Ir(100)", "precursor": "Ir(CH2CHCH2)(CO)3", "co_reactants": ["O2"], "about": "A calculated cycle of thermal atomic layer deposition (ALD), in growth on one face of the film itself, so it says nothing of nucleation on another material. Its values are calculated, and use a measurement only where they say so. The precursor and the process may never have been tried, and volatility wasn't calculated. * marks an adsorbed species, (g) a gas and (s) a solid. Formulas show which atoms are joined, and no multiple bonds.", "caveat": "In rev-vdW-DF2's tests of this slab with Cl, CO and an adatom, a finer k-mesh than the energies' moved an energy of adsorption by up to 0.009 eV (0.5%), a wider cell (where the site was the same) by 0.02 eV (0.9%), and more held layers by 0.06 eV (3.3%), where the percentages are of those energies' mean size. This face is as it was cut. A real clean Ir(100) takes on a denser, nearly hexagonal top layer, which many adsorbates undo, and which wasn't calculated.", "series": ["Thermal ALD on Ir(100) with O2, in which the metal's precursor changes", "Thermal ALD on Ir(100) from Ir(CH2CHCH2)(CO)3, in which the co-reactant changes", "Thermal ALD from Ir(CH2CHCH2)(CO)3 and O2, in which the film or its face changes"], "conditions": "Ir(CH2CHCH2)(CO)3 at 10 Pa for 2 s, then O2 at 100 Pa for 10 s, each followed by 5 s in vacuum.", "method": {"slab": "The slab was cut from the crystal at rev-vdW-DF2's lattice (a = 3.859 Å), and is 7.7 Å thick, with its lowest 60% of atoms held. In rev-vdW-DF2 its surface energy is 22% above that of the lowest face that was tried, (111).", "dft": "Plane-wave PAW DFT in our DFT code. Each adsorbed fragment and each step was calculated alone on a slab about 11 to 14 Å wide. Learned potentials proposed poses and paths, and rev-vdW-DF2 gave the structures and the adsorbates' harmonic vibrations. r²SCAN+rVV10, optB88-vdW and RPBE are single points on those. optB88-vdW is close kin to rev-vdW-DF2, so their agreement shows little. RPBE has no dispersion, and can leave a molecule unbound on those structures, which acts as a false barrier to its landing, so its kinetics means little for bulky precursors.", "network": "The steps were listed by rule: the loss of each ligand, the scissions of small fragments, chosen transfers of H and of ligands, and the ways to volatile products. A step outside that list may be faster. A metal complex or silane that any of our cycles doses is taken only in the pose in which it lands, even where a step makes it on the face. Some have a form that is lower by 0.2 to about 2 eV, so such a step can be far too slow. A larger ligand breaks down only by the one or two routes that a rough search with the learned potential PET-MAD found easiest, and takes H in one order. That choice matters: for one Ru precursor, adding other cycles' carbon fragments cut the growth 7 to 600 times, and the precursor's own deposition thousands of times.", "rates": "Harmonic transition-state theory, on the adsorbates' own modes less a saddle's lowest, with those under 50 cm⁻¹ raised to that, and ideal gases with their full entropy. There's no tunnelling, and equivalent paths count once. Diffusion and a molecule's landing in its adsorbed state are assumed to have no barrier. An atom joins or leaves a solid, with no barrier, as a bare adatom. On a flat face a lone one usually lies well above the solid, so the last ligand may leave more easily at a real step or island. A metal atom can also do so with one of the face's O, as at a kink, and in a further run with one halogen. Either can give etching, which may or may not be real. Where DFT's layers of a compound film's own elements, or of Al or Zn, gather into islands, atoms also pass straight between those and the solids, which can speed etching as well as growth, though a step's values are a lone adatom's. Other atoms first have to leave theirs.", "simulation": "Our own mean-field rate equations, with 15 sites a nm² and nothing fitted to measurements, ran from the clean face for up to 100 cycles. Residues can go on building up for thousands, so even a growth that isn't marked as still changing may later fall, or stop. By-products never return, one with a metal, Si or B but no C or H leaves no faster than its vapour pressure in that functional allows (where it isn't also a reactant, and the calculated solids and 100 Pa of O2 can make it up; RPBE's is often many powers of ten above the others', and can give false etching), and the face keeps its structure. In a cycle, residues stay on top and block the face, and a solid that their chemical potentials favour is only noted. The precursor was also run by itself, on the steps that all its cycles on this face share, and once more with its metal's carbides, nitrides, oxides and phosphides free to grow and one atomic layer of the film within reach. Any carbon of its own can also become graphite, with no barrier, in a third such run, and in no other. In those three its own O, and its N except on a nitride, are crowded as its other fragments are. No other solid has a surface of its own, so the model can miss the growth of an oxide that ends a real window. The cycles ended sooner only where they repeated exactly, or were very slow to integrate. Any others are marked as still changing if their deposit varied by over 5% plus 0.005 atoms a nm² in the last 30, unless they swing. A swing's mean can depend on the time steps. Bare foreign adatoms that are under 1e-20 a site name no solid, unless the face also holds islands of them, or bare carbon chains.", "crowding": "A fragment's binding weakens as in DFT's layers of it, or of one with the same two or more atoms other than H, and steeply beyond the densest, which a small cell can make too sharp for a large ligand. Any other, and NH3, is raised by the layer's spreading pressure times its van der Waals footprint, and if it's volatile by at most its binding. Any attraction in DFT's layers is left out, unless single atoms gather into islands. A gas with a calculated vapour pressure counts as volatile above 1e-4 Pa, a sharp switch that can itself start or stop the growth. Only this cycle's own layers lend their curves, so another cycle on this face may crowd the same fragment differently. A molecule that may lie on top of the layer takes almost no room, so one that evaporates slowly can pile up past a layer. A metal complex's saddle is raised as its reactants are, and any other by the mean of its two sides. There are no hydrogen bonds between unlike species, so NH3 and H2O are hindered too much. In 5678 of our rev-vdW-DF2 calculations of a fragment or a saddle in a layer of another, made after this rule was chosen, the mean rise was 0.52 eV, and 0.80 eV by this rule, whose mean error was 0.50 eV (77% of the rises' mean size). 40% of those layers were of O, CO, Cl or F, and 75% on pure metals. A full layer can jam, since a step's products need their whole size in it, which can give a false lack of growth. Growth can be very sensitive to those sizes: making one residue 7% smaller cut one cycle's a hundredfold, and giving fragments that differ only in H their own sizes, in place of one, moved some onsets by over 200 K, in several functionals alike. The model also assumes that H crowds only H, that bare metal atoms crowd only each other, that a co-reactant's own O, N, halogen, Si, B, Al or Zn species crowd only each other (but for O beside a halide or oxide precursor), and that all the rest crowd each other. In DFT's layers those groups do crowd each other. The assumption stands in for a real layer's defects and for reactions on top of it, so the groups' amounts can add up to more than a real face holds. One further run has a single group. Where a layer was calculated in two cells, and its lone fragment binds more strongly in the wider one than in the narrower, that gain is left out, as is any smaller repulsion."}, "checks_against_measurements": ["This model missed our pass mark against published processes (70% of each outcome right, and temperatures within 50 K, better than guessing their median and 75% in order). So did an earlier version, whose cases guided its changes. It ran at its own doses, on flat faces, and is fitted to no case, but wasn't built blind to any. Growth counted, self-limited or not, at any temperature that the paper tried, unless one foreign solid stayed favoured. The figures are rev-vdW-DF2's. Its new cases are too few for a pass. Of 6 processes that grew the metal, it grew it in 3, but all of those are just old cases with one more dose. In 6 that grew an oxide or a nitride, it grew no metal, but nothing else either. For 7 precursors, its temperatures of decomposition were a mean 219 K from the published ones (42% of the absolute temperature; +162 K with its sign), or 120 K (23%; +40 K) if their carbon can become graphite, against 85 K for guessing their median. Many of the published ones are only upper bounds, and one is disputed. On the old cases, which are no test of the changes, it grew the metal in 19 of the 24 that did (RPBE in 4, and rev-vdW-DF2 in 2 if every adsorbate crowds every other), and wrongly in 3 of the 11 that didn't. It was off by 78 K (16%; +58 K) in 18 lowest reported temperatures of growth, against 47 K for guessing, and by 267 K (50%; +255 K) in 8 of decomposition, or 126 K (24%; +37 K) with graphite, against 86 K. Temperatures outside 50 to 650 °C count as those ends, and without graphite 9 of the 15 precursors didn't decompose below 650 °C. Most of the processes that grew the metal burn the ligands of Ru, Rh or Ir, and none confirms the model's growth from a chloride, or of a silicide or an aluminide.", "The model also missed our pass mark on published processes for Co, Cu, Ni, Pt, W and four nitrides, with no silicide or aluminide among them. They were listed beforehand, but the model was then changed after runs on closely related cycles, and a few weren't calculated. In rev-vdW-DF2 it grew the metal in 13 of 15 that did (7 if every adsorbate crowds every other, and 4 in RPBE), though two of those were only a Cu precursor's own decomposition. The count stayed at 13 until more of nitrogen's steps were added, which made it 14, but that came after these results had been seen, so the gain is no test. It grew the metal in just 2 of 12 more that had been set aside as poorer tests. It grew a conducting nitride in 2 of 10 that did, and only from 450 °C. Of 28 that gave an oxide, another nitride or nothing, it wrongly grew the conductor in 11 (4 with that crowding), and nothing in 14. With O₂ or O₃ as the only co-reactant, all 12 processes of Co, Cu, Ni and W really gave oxides, but it gave the metal in 7. It was off by a mean 122 K (23% of the absolute temperature; +89 K with its sign) in 11 lowest reported temperatures of growth, most of all on the nitrides, against 79 K for guessing their median. In 11 temperatures of decomposition, many only bounds and none on Cu or Ni, it was off by 264 K (51%; +264 K), or 135 K (26%; +84 K) with graphite, against 66 K. Those figures count as 650 °C the 2 that didn't grow below that, and the 7 that didn't decompose (1 with graphite).", "Against the tabulated enthalpies of 26 whole reactions of 12 precursors (halides, carbonyls and RuO₄), for each molecule of precursor, the mean absolute error was 1.57 eV (47% of the mean size) in rev-vdW-DF2, 1.59 (47%) in r²SCAN+rVV10, 1.94 (57%) in optB88-vdW and 1.76 (52%) in RPBE. Every one was too far uphill in every method, so the methods' spread doesn't show this error. VASP repeated three of them in all but RPBE, and was a further 0.05 to 0.36 eV uphill (2% to 13% of the error). In rev-vdW-DF2, 93 differences between them of over 0.3 eV (5.1 on average) were 15% off, and 95% had the right sign. So rev-vdW-DF2 missed our pass mark (0.5 eV and 15%). For 3 that burn two precursors' ligands, the mean absolute error was 5.53 eV (8.9% of the mean size) in rev-vdW-DF2, 4.46 (7.1%) in r²SCAN+rVV10, 5.67 (9.1%) in optB88-vdW and 4.88 (7.8%) in RPBE. So rev-vdW-DF2 missed our pass mark (the same).", "Against 15 barriers of small molecules on Ru, Rh, Ir and NiAl, derived from measurements (three are those of functionals that match molecular beams, one of them RPBE), the mean absolute error was 0.41 eV (46% of the mean size) in rev-vdW-DF2, 0.50 (55%) in r²SCAN+rVV10, 0.35 (39%) in optB88-vdW and 0.16 (18%) in RPBE. On average rev-vdW-DF2 put the 7 from the gas 0.56 eV (77%) too low, the 5 splittings on the surface 0.29 eV (31%) too low and the 3 recombinations 0.28 eV (22%) too high. In rev-vdW-DF2, 29 differences between them of over 0.2 eV (0.87 on average) were 58% off, and 86% had the right sign. So rev-vdW-DF2 missed our pass mark (0.2 eV and 25%, with differences under 50% off and 85% right in sign). RPBE met it. Trends between faces are barely tested. No measured case had a halogen, a precursor or a large ligand, or was on Mo or a silicide.", "Against 9 binding energies of H, O and small molecules on Ru, Rh and Ir, derived from measurements, the mean absolute error was 0.33 eV (29% of the mean size) in rev-vdW-DF2, 0.49 (43%) in r²SCAN+rVV10, 0.33 (29%) in optB88-vdW and 0.29 (25%) in RPBE. In rev-vdW-DF2, all of them were too strong. RPBE's error is mostly that of NH₃ and two alkanes, which it binds too weakly or not at all. In rev-vdW-DF2, 7 differences between them of over 0.2 eV (0.61 on average) were 25% off, and 100% had the right sign. So rev-vdW-DF2 missed our pass mark (0.2 eV and 25%, with differences under 50% off and 85% right in sign). Trends between faces are barely tested. No measured case had a halogen, a precursor or a large ligand, or was on Mo or a compound."], "this_network": {"fragments": 61, "steps": {"with a saddle": 114, "with no saddle on their lowest proposed path": 3, "with an estimated top": 3, "dropped, since a fragment of theirs falls apart by itself": 1, "left out for want of a value": 1}, "layers": 11, "left_out": ["C2H5* → CH3* + CH2*"]}, "how_steps_are_given": "Each functional's list is the reaction energy and the barrier (electronic, in eV), and log10 of the rate constant per second at 200, 300 and 400 °C. All are for the bare face, and count from reactants that lie apart, so crowding changes them. A rate is the constant times each reactant's coverage, and a landing's is for one site at its dose's pressure. The bonds and the prefactor are rev-vdW-DF2's, and the prefactor goes with the electronic barrier at 300 °C. The lists of fastest steps rank only scissions, chosen transfers and desorption, and not additions or most other reverse steps, which may be faster.", "cycle": {"simulation": "rev-vdW-DF2's at 225 °C", "outcome": "self-limited growth", "its last cycle's balance for each Ir atom, to two figures, without traces but with side reactions, which an endless supply of gas can make huge": "Ir(CH2CHCH2)(CO)3(g) + 4.2 O2(g) → Ir(s) + 4.9 CO2(g) + 0.22 C2H2(g) + 0.7 CO(g) + 1.4 H2(g) + 0.9 H2O(g)", "doubt": "For its gases to leave at 225 °C, the model's crowding has to weaken their binding: C2H2's by at least 1.9 eV. On a real face they may stay, or react in another way.", "route": "One closed route along that cycle's net flows, for one unit of Ir. Others run beside it, so its net reaction needn't be the balance.", "net": {"reaction": "Ir(CH2CHCH2)(CO)3(g) + 19/4 O2(g) → Ir(s) + 6 CO2(g) + 2 H2(g) + 1/2 H2O(g)", "electronic energy, and free energy at 200, 300 and 400 °C with each gas at 1 bar, in eV": {"rev-vdW-DF2": [-20.84, -22.22, -22.46, -22.72], "r²SCAN+rVV10": [-20.55, -21.92, -22.17, -22.42], "optB88-vdW": [-20.81, -22.18, -22.43, -22.68], "RPBE": [-20.24, -21.61, -21.86, -22.11]}, "agreement": "The functionals agree on the sign at 300 °C, where they differ by up to 0.60 eV, or 3% of its mean size.", "by_other_methods": {"about": "Enthalpy at 298 K, partly from measurement. The gases and the solid's free atoms are in each method, in Gaussians, with rev-vdW-DF2's vibrations. The atoms condense by their elements' measured enthalpies of sublimation (CRC Handbook, 2000), and a compound forms from its elements in rev-vdW-DF2. It has no spin–orbit coupling, whose lowering of a heavy atom would put deposition further downhill. No rate or simulation uses it. Against the tabulated enthalpies of 12 reductions of gaseous halides and oxides by H₂, the mean absolute error was 0.46 eV (20% of the mean size) in ωB97M-V, 0.55 (23%) in ωB97M(2) and 0.35 (15%) in CCSD(T). So ωB97M-V missed our pass mark (0.5 eV and 15%). On the 26 reactions by which the slabs' methods were checked, the mean absolute error was 0.72 eV (21% of the mean size) in ωB97M-V, 0.85 (25%) in ωB97M(2) and 0.32 (9.4%) in CCSD(T). On the 3 that burn ligands, the mean absolute error was 1.68 eV (2.7% of the mean size) in ωB97M-V, 1.68 (2.7%) in ωB97M(2) and 0.32 (2.1%) in CCSD(T) (on the 1 that gave a value). No scored case had Rh or Ir.", "enthalpy_at_25_°C_eV": {"CCSD(T)": -21.46, "ωB97M-V": -21.44, "ωB97M(2)": -20.75}}}, "doses": [{"dose": "Ir(CH2CHCH2)(CO)3", "sum": "Ir(CH2CHCH2)(CO)3(g) + 3 O* → Ir(s) + 3 CO2(g) + 2 H2(g) + CHC* + C*", "steps": [{"step": "Ir(CH2CHCH2)(CO)3(g) → Ir(CH2CHCH2)(CO)3*", "rev-vdW-DF2": [-5.11, 0.0, 3.7, 3.6, 3.6], "r²SCAN+rVV10": [-5.78, 0.0, 3.7, 3.6, 3.6], "optB88-vdW": [-5.0, 0.0, 3.7, 3.6, 3.6], "RPBE": [-2.99, 0.0, 3.7, 3.6, 3.6]}, {"step": "Ir(CH2CHCH2)(CO)3* → Ir(CH2CHCH2)(CO)* + 2 CO*, with no saddle by assumption", "note": "Many starts of Ir(CH2CHCH2)(CO)3* fell apart as they relaxed on the learned potential PET-MAD, so the simulation lets it split and rejoin with no saddle, beside any path that has one. DFT didn't test that.", "reaction_energy_eV": {"rev-vdW-DF2": -0.91, "r²SCAN+rVV10": -1.05, "optB88-vdW": -0.92, "RPBE": -1.1}}, {"step": "Ir(CH2CHCH2)(CO)* → Ir(CO)* + CH2CHCH2*", "rev-vdW-DF2": [-0.03, 0.35, 9.5, 10.2, 10.7], "r²SCAN+rVV10": [0.02, 0.38, 9.2, 9.9, 10.4], "optB88-vdW": [-0.09, 0.31, 9.9, 10.5, 10.9], "RPBE": [-0.16, 0.31, 10.0, 10.6, 11.0], "bonds_at_the_saddle": "Ir–C 3.20 Å", "log10_prefactor": 13.3}, {"step": "CH2CHCH2* → CH2CHCH* + H*", "rev-vdW-DF2": [-0.36, 0.31, 10.9, 11.3, 11.6], "r²SCAN+rVV10": [-0.56, 0.23, 11.8, 12.0, 12.2], "optB88-vdW": [-0.23, 0.39, 10.0, 10.6, 11.0], "RPBE": [-0.2, 0.38, 10.1, 10.7, 11.0], "bonds_at_the_saddle": "C–H 1.51 Å", "log10_prefactor": 14.0}, {"step": "CH2CHCH* → CHCHCH* + H*", "rev-vdW-DF2": [-0.57, 0.08, 12.8, 12.9, 12.9], "r²SCAN+rVV10": [-0.63, 0.07, 13.0, 13.0, 13.0], "optB88-vdW": [-0.56, 0.1, 12.6, 12.7, 12.7], "RPBE": [-0.53, 0.1, 12.6, 12.7, 12.8], "bonds_at_the_saddle": "C–H 1.47 Å", "log10_prefactor": 13.6}, {"step": "CHCHCH* → C2H2* + CH*", "rev-vdW-DF2": [-0.63, 0.96, 3.3, 5.0, 6.2], "r²SCAN+rVV10": [-0.71, 0.93, 3.6, 5.2, 6.4], "optB88-vdW": [-0.52, 1.0, 2.8, 4.6, 5.9], "RPBE": [-0.61, 0.99, 3.0, 4.8, 6.0], "bonds_at_the_saddle": "C–C 2.02 Å", "log10_prefactor": 13.4}, {"step": "Ir(CO)* → Ir* + CO*", "rev-vdW-DF2": [-0.05, 0.49, 7.5, 8.4, 9.0], "r²SCAN+rVV10": [-0.08, 0.48, 7.6, 8.4, 9.0], "optB88-vdW": [-0.08, 0.49, 7.5, 8.3, 9.0], "RPBE": [0.03, 0.63, 6.0, 7.1, 7.9], "bonds_at_the_saddle": "Ir–C 2.40 Å", "log10_prefactor": 12.6}, {"step": "C2H2* → CHC* + H*", "rev-vdW-DF2": [0.21, 0.94, 4.5, 6.1, 7.2], "r²SCAN+rVV10": [0.11, 0.92, 4.7, 6.2, 7.3], "optB88-vdW": [0.27, 1.0, 3.9, 5.6, 6.8], "RPBE": [0.26, 0.98, 4.1, 5.7, 6.9], "bonds_at_the_saddle": "C–H 1.47 Å", "log10_prefactor": 14.3}, {"step": "CO* + O* → CO2*", "times": "3", "rev-vdW-DF2": [0.86, 0.95, 2.3, 4.0, 5.2], "r²SCAN+rVV10": [0.84, 1.04, 1.4, 3.3, 4.6], "optB88-vdW": [0.95, 1.0, 1.4, 3.2, 4.5], "RPBE": [1.14, 1.14, -0.6, 1.6, 3.1], "bonds_at_the_saddle": "C–O 1.71 Å", "log10_prefactor": 12.4}, {"step": "CO2* → CO2(g)", "times": "3", "rev-vdW-DF2": [0.3, 0.3, 13.0, 13.1, 13.1], "r²SCAN+rVV10": [0.59, 0.59, 10.5, 11.6, 12.3], "optB88-vdW": [0.24, 0.24, 13.0, 13.1, 13.1], "RPBE": [-0.64, 0.0, 13.0, 13.1, 13.1], "log10_prefactor": 15.7}, {"step": "CH* → C* + H*", "rev-vdW-DF2": [0.09, 1.03, 3.5, 5.2, 6.5], "r²SCAN+rVV10": [0.01, 1.06, 3.3, 5.0, 6.3], "optB88-vdW": [0.13, 1.09, 2.9, 4.8, 6.1], "RPBE": [0.14, 1.08, 3.0, 4.8, 6.1], "bonds_at_the_saddle": "C–H 1.46 Å", "log10_prefactor": 14.3}, {"step": "2 H* → H2*, with no saddle by assumption", "times": "2", "note": "Many starts of H2* fell apart as they relaxed on the learned potential PET-MAD, so the simulation lets it split and rejoin with no saddle, beside any path that has one. DFT didn't test that.", "reaction_energy_eV": {"rev-vdW-DF2": 1.24, "r²SCAN+rVV10": 1.51, "optB88-vdW": 1.13, "RPBE": 1.04}}, {"step": "H2* → H2(g)", "times": "2", "rev-vdW-DF2": [0.05, 0.05, 11.7, 11.6, 11.6], "r²SCAN+rVV10": [0.07, 0.07, 11.5, 11.5, 11.4], "optB88-vdW": [0.06, 0.06, 11.5, 11.5, 11.5], "RPBE": [-0.03, 0.0, 12.6, 12.3, 12.2], "log10_prefactor": 12.1}, {"step": "Ir* → Ir(s)", "reaction_energy_eV": {"rev-vdW-DF2": -0.85, "r²SCAN+rVV10": -0.91, "optB88-vdW": -0.74, "RPBE": -0.7}}]}, {"dose": "O2", "sum": "19/4 O2(g) + CHC* + C* → 3 CO2(g) + 1/2 H2O(g) + 3 O*", "steps": [{"step": "O2(g) → O2*", "times": "19/4", "rev-vdW-DF2": [-2.0, 0.0, 5.2, 5.1, 5.1], "r²SCAN+rVV10": [-1.94, 0.0, 5.2, 5.1, 5.1], "optB88-vdW": [-2.02, 0.0, 5.2, 5.1, 5.1], "RPBE": [-1.32, 0.0, 5.2, 5.1, 5.1]}, {"step": "O2* → 2 O*, with no saddle by assumption", "times": "19/4", "note": "Many starts of O2* fell apart as they relaxed on the learned potential PET-MAD, so the simulation lets it split and rejoin with no saddle, beside any path that has one. DFT didn't test that.", "reaction_energy_eV": {"rev-vdW-DF2": -2.23, "r²SCAN+rVV10": -2.42, "optB88-vdW": -2.26, "RPBE": -2.06}}, {"step": "CHC* + O* → CHCO*", "rev-vdW-DF2": [0.01, 1.58, -3.9, -1.0, 1.1], "r²SCAN+rVV10": [0.12, 1.69, -5.1, -1.9, 0.3], "optB88-vdW": [-0.01, 1.53, -3.4, -0.5, 1.5], "RPBE": [-0.21, 1.57, -3.9, -0.9, 1.1], "bonds_at_the_saddle": "C–O 1.89 Å", "log10_prefactor": 12.9}, {"step": "CHCO* + O* → CHC(O)O*", "note": "Its lowest proposed path had no saddle. Any further barrier is the height of a pose on that path over the lowest one.", "rev-vdW-DF2": [-0.08, 0.49, 8.3, 9.3, 10.1], "r²SCAN+rVV10": [-0.13, 0.49, 8.3, 9.3, 10.1], "optB88-vdW": [-0.1, 0.43, 8.9, 9.8, 10.5], "RPBE": [-0.11, 0.45, 8.7, 9.7, 10.4], "log10_prefactor": 13.6}, {"step": "CHC(O)O* + O* → CC(O)O* + OH*", "rev-vdW-DF2": [0.2, 0.73, 6.4, 7.6, 8.4], "r²SCAN+rVV10": [0.21, 0.77, 6.0, 7.2, 8.0], "optB88-vdW": [0.29, 0.79, 5.8, 7.0, 7.9], "RPBE": [0.06, 0.81, 5.5, 6.8, 7.7], "bonds_at_the_saddle": "C–H 1.38 Å, H–O 1.26 Å", "log10_prefactor": 14.0}, {"step": "CC(O)O* → CO2* + C*", "rev-vdW-DF2": [-0.49, 0.61, 7.7, 8.8, 9.6], "r²SCAN+rVV10": [-0.72, 0.63, 7.5, 8.6, 9.4], "optB88-vdW": [-0.42, 0.59, 7.9, 8.9, 9.7], "RPBE": [-0.15, 0.55, 8.3, 9.3, 10.0], "bonds_at_the_saddle": "C–C 2.05 Å", "log10_prefactor": 14.1}, {"step": "2 OH* → H2O* + O*", "times": "1/2", "rev-vdW-DF2": [0.47, 0.47, 9.8, 10.8, 11.4], "r²SCAN+rVV10": [0.59, 0.59, 8.5, 9.7, 10.6], "optB88-vdW": [0.47, 0.47, 9.8, 10.8, 11.3], "RPBE": [0.35, 0.35, 10.9, 11.2, 11.5], "bonds_at_the_saddle": "O–H 1.22 Å, H–O 1.22 Å", "log10_prefactor": 14.9}, {"step": "H2O* → H2O(g)", "times": "1/2", "rev-vdW-DF2": [0.56, 0.56, 9.5, 10.3, 10.9], "r²SCAN+rVV10": [0.72, 0.72, 7.8, 9.0, 9.7], "optB88-vdW": [0.56, 0.56, 9.5, 10.3, 10.9], "RPBE": [0.14, 0.14, 13.0, 13.1, 13.1], "log10_prefactor": 15.3}, {"step": "C* + O* → CO*", "times": "2", "rev-vdW-DF2": [-0.7, 1.42, -2.4, 0.2, 2.1], "r²SCAN+rVV10": [-0.64, 1.54, -3.7, -0.9, 1.2], "optB88-vdW": [-0.81, 1.34, -1.6, 0.9, 2.7], "RPBE": [-1.04, 1.44, -2.6, 0.1, 2.0], "bonds_at_the_saddle": "C–O 2.00 Å", "log10_prefactor": 12.7}, {"step": "CO* + O* → CO2*", "times": "2", "values": "as above"}, {"step": "CO2* → CO2(g)", "times": "3", "values": "as above"}]}]}, "competing_reactions": {"fastest_steps_of_each_reactant_and_ligand": {"Ir(CH2CHCH2)(CO)3*": [{"step": "Ir(CH2CHCH2)(CO)3* → Ir(CH2CHCH2)(CO)* + 2 CO*, with no saddle by assumption", "values": "as above"}, {"step": "Ir(CH2CHCH2)(CO)3* → Ir(CH2CHCH2)(CO)2* + CO*", "rev-vdW-DF2": [-0.4, 0.08, 12.3, 12.4, 12.5], "r²SCAN+rVV10": [-0.45, 0.06, 12.5, 12.6, 12.7], "optB88-vdW": [-0.43, 0.07, 12.4, 12.5, 12.6], "RPBE": [-0.59, 0.04, 12.7, 12.7, 12.8], "bonds_at_the_saddle": "Ir–C 2.50 Å", "log10_prefactor": 13.1}, {"step": "Ir(CH2CHCH2)(CO)3* → Ir(CH2CHCH)(CO)3* + H*", "rev-vdW-DF2": [-0.47, 0.5, 9.5, 10.1, 10.5], "r²SCAN+rVV10": [-0.56, 0.44, 10.2, 10.7, 11.0], "optB88-vdW": [-0.38, 0.66, 7.9, 8.8, 9.4], "RPBE": [-0.38, 0.63, 8.1, 9.0, 9.6], "bonds_at_the_saddle": "C–H 1.45 Å", "log10_prefactor": 14.5}, {"step": "Ir(CH2CHCH2)(CO)3* → Ir(CH2CHCH2)(CO)3(g)", "rev-vdW-DF2": [5.11, 5.11, -34.2, -24.8, -18.2], "r²SCAN+rVV10": [5.78, 5.78, -41.3, -30.7, -23.2], "optB88-vdW": [5.0, 5.0, -33.0, -23.8, -17.4], "RPBE": [2.99, 2.99, -11.7, -6.2, -2.4], "log10_prefactor": 20.1}], "O2*": [{"step": "O2* → 2 O*", "rev-vdW-DF2": [-2.23, 0.08, 12.4, 12.5, 12.6], "r²SCAN+rVV10": [-2.42, 0.14, 11.7, 11.9, 12.1], "optB88-vdW": [-2.26, 0.06, 12.6, 12.7, 12.8], "RPBE": [-2.06, 0.08, 12.3, 12.5, 12.6], "bonds_at_the_saddle": "O–O 1.61 Å", "log10_prefactor": 13.2}, {"step": "O2* → O2(g)", "rev-vdW-DF2": [2.0, 2.0, -4.0, -0.4, 2.1], "r²SCAN+rVV10": [1.94, 1.94, -3.5, 0.0, 2.5], "optB88-vdW": [2.02, 2.02, -4.3, -0.6, 1.9], "RPBE": [1.32, 1.32, 3.2, 5.5, 7.1], "log10_prefactor": 17.1}], "CH2CHCH2*": [{"step": "CH2CHCH2* → CH2CHCH* + H*", "values": "as above"}, {"step": "CH2CHCH2* + O* → CH2CHCH* + OH*", "rev-vdW-DF2": [-0.39, 0.89, 4.8, 6.1, 7.1], "r²SCAN+rVV10": [-0.58, 0.93, 4.3, 5.7, 6.8], "optB88-vdW": [-0.27, 0.96, 4.0, 5.5, 6.6], "RPBE": [-0.28, 0.98, 3.7, 5.3, 6.4], "bonds_at_the_saddle": "C–H 1.40 Å, H–O 1.22 Å", "log10_prefactor": 14.0}], "CO*": [{"step": "CO* → CO(g)", "rev-vdW-DF2": [2.24, 2.24, -7.5, -3.5, -0.7], "r²SCAN+rVV10": [2.48, 2.48, -10.0, -5.6, -2.5], "optB88-vdW": [2.2, 2.2, -7.1, -3.2, -0.4], "RPBE": [1.87, 1.87, -3.6, -0.3, 2.0], "log10_prefactor": 16.2}, {"step": "CO* → C* + O*", "rev-vdW-DF2": [0.7, 2.12, -10.3, -6.5, -3.8], "r²SCAN+rVV10": [0.64, 2.19, -11.0, -7.1, -4.3], "optB88-vdW": [0.81, 2.15, -10.7, -6.8, -4.0], "RPBE": [1.04, 2.48, -14.2, -9.7, -6.5], "bonds_at_the_saddle": "C–O 2.00 Å", "log10_prefactor": 12.1}]}, "the_precursor_alone": {"about": "One dose and purge of the precursor on the clean face at 400 °C, in rev-vdW-DF2's simulation.", "gases_given_off_less_taken_up_per_nm2": {"CO(g)": 230, "C2H2(g)": 110, "H2(g)": 80, "Ir(CH2CHCH2)(CO)3(g)": -76}, "left_on_each_nm2": {"C*": 3.4, "CHC*": 1.9, "C2*": 1.5}, "doubt": "For its gases to leave at 400 °C, the model's crowding has to weaken their binding: C2H2's by at least 1.2 eV. On a real face they may stay, or react in another way.", "one_of_its_routes": "Ir(CH2CHCH2)(CO)3(g) → Ir(s) + 3/2 C2H2(g) + 3 CO(g) + H2(g)", "steps": [{"step": "Ir(CH2CHCH2)(CO)3(g) → Ir(CH2CHCH2)(CO)3*", "values": "as above"}, {"step": "Ir(CH2CHCH2)(CO)3* → Ir(CH2CHCH)(CO)3* + H*", "values": "as above"}, {"step": "Ir(CH2CHCH)(CO)3* → Ir(CO)3* + CH2CHCH*", "rev-vdW-DF2": [-0.39, 0.14, 11.3, 11.6, 11.7], "r²SCAN+rVV10": [-0.52, 0.13, 11.4, 11.6, 11.8], "optB88-vdW": [-0.35, 0.13, 11.3, 11.6, 11.8], "RPBE": [-0.43, 0.12, 11.5, 11.8, 11.9], "bonds_at_the_saddle": "Ir–C 2.59 Å", "log10_prefactor": 12.8}, {"step": "Ir(CO)3* → Ir(CO)2* + CO*", "rev-vdW-DF2": [-0.24, 0.15, 11.9, 12.1, 12.4], "r²SCAN+rVV10": [-0.27, 0.14, 11.9, 12.2, 12.4], "optB88-vdW": [-0.3, 0.1, 12.4, 12.6, 12.7], "RPBE": [-0.46, 0.02, 13.0, 13.1, 13.1], "bonds_at_the_saddle": "Ir–C 2.49 Å", "log10_prefactor": 13.5}, {"step": "Ir(CO)2* → Ir(CO)* + CO*", "note": "Its top is the highest of several saddles.", "rev-vdW-DF2": [-0.19, 0.08, 11.7, 11.9, 11.9], "r²SCAN+rVV10": [-0.24, 0.09, 11.7, 11.8, 11.9], "optB88-vdW": [-0.21, 0.1, 11.6, 11.7, 11.8], "RPBE": [-0.19, 0.19, 10.6, 11.0, 11.2], "bonds_at_the_saddle": "Ir–C 2.16 Å", "log10_prefactor": 12.6}, {"step": "CH2CHCH* → CHCHCH* + H*", "values": "as above"}, {"step": "CHCHCH* → C2H2* + CH*", "values": "as above"}, {"step": "Ir(CO)* → Ir* + CO*", "values": "as above"}, {"step": "CO* → CO(g)", "times": "3", "values": "as above"}, {"step": "CH* → C* + H*", "times": "1/2", "values": "as above"}, {"step": "CH* + C* → CHC*", "times": "1/2", "rev-vdW-DF2": [0.58, 1.93, -7.6, -4.0, -1.4], "r²SCAN+rVV10": [0.71, 2.06, -8.9, -5.1, -2.4], "optB88-vdW": [0.47, 1.88, -7.0, -3.5, -1.0], "RPBE": [0.56, 1.91, -7.3, -3.8, -1.3], "bonds_at_the_saddle": "C–C 1.95 Å", "log10_prefactor": 13.0}, {"step": "CHC* + H* → C2H2*", "times": "1/2", "rev-vdW-DF2": [-0.21, 0.73, 5.1, 6.5, 7.4], "r²SCAN+rVV10": [-0.11, 0.81, 4.2, 5.8, 6.8], "optB88-vdW": [-0.27, 0.73, 5.1, 6.5, 7.4], "RPBE": [-0.26, 0.72, 5.2, 6.6, 7.5], "bonds_at_the_saddle": "C–H 1.47 Å", "log10_prefactor": 12.9}, {"step": "C2H2* → C2H2(g)", "times": "3/2", "rev-vdW-DF2": [3.71, 3.71, -21.8, -15.0, -10.3], "r²SCAN+rVV10": [4.03, 4.03, -25.2, -17.8, -12.7], "optB88-vdW": [3.55, 3.55, -20.1, -13.6, -9.0], "RPBE": [2.96, 2.96, -13.8, -8.4, -4.6], "log10_prefactor": 17.6}, {"step": "2 H* → H2*, with no saddle by assumption", "values": "as above"}, {"step": "H2* → H2(g)", "values": "as above"}, {"step": "Ir* → Ir(s)", "values": "as above"}]}, "by_thermodynamics": {"about": "Each reactant's most favourable overall reaction by itself or with the film, whatever its rate, among the calculated solids and this network's gases, by rev-vdW-DF2's free energy at 300 °C.", "Ir(CH2CHCH2)(CO)3": {"reaction": "Ir(CH2CHCH2)(CO)3(g) → Ir(s) + 13/4 C(s) + 3/2 CO2(g) + 5/4 CH4(g)", "electronic energy, and free energy at 200, 300 and 400 °C with each gas at 1 bar, in eV": {"rev-vdW-DF2": [-3.53, -4.22, -4.36, -4.49], "r²SCAN+rVV10": [-3.64, -4.33, -4.47, -4.6], "optB88-vdW": [-3.45, -4.14, -4.28, -4.41], "RPBE": [-2.73, -3.43, -3.56, -3.69]}, "agreement": "The functionals agree on the sign at 300 °C, where they differ by up to 0.91 eV, or 22% of its mean size."}, "O2": {"reaction": "Ir(s) + O2(g) → IrO2(s)", "electronic energy, and free energy at 200, 300 and 400 °C with each gas at 1 bar, in eV": {"rev-vdW-DF2": [-2.81, -1.81, -1.61, -1.41], "r²SCAN+rVV10": [-2.98, -1.98, -1.78, -1.58], "optB88-vdW": [-3.06, -2.06, -1.87, -1.67], "RPBE": [-1.8, -0.8, -0.61, -0.41]}, "agreement": "The functionals agree on the sign at 300 °C, where they differ by up to 1.26 eV, or 86% of its mean size."}}, "decomposition_in_the_gas": {"method": "Single points in Gaussian bases in our DFT code, on PBE0-D3(BJ) structures, for the single steps that a search with the learned potential OrbMol-v2 found likeliest. Saddles have transition-state theory's rates, and bonds that break without one a ceiling, from rejoining at every collision. The rates are for 10 Pa of the vapour in 100 Pa of N2, and are forward ones alone, so less is lost where the products rejoin. Surfaces, chains and routes of several steps aren't counted, and can be far faster. Against 5 measured rates of silanes' and aluminium alkyls' eliminations at high pressure, the rates were off by a mean factor of 18.1 in ωB97M-V, 19.8 in PBE0-D3(BJ) and 86.0 in r²SCAN-D4. As free-energy barriers, in ωB97M-V, 8 differences between them of over 0.2 eV (0.68 on average) were 29% off, and 100% had the right sign. So ωB97M-V missed our pass mark (tenfold, with differences under 50% off and 85% right in sign). No transition metal's rate was checked, nor the slowing at low pressure. These rates aren't in the simulation.", "Ir(CH2CHCH2)(CO)3": {"fastest_at_400_°C": "Ir(CH2CHCH2)(CO)3 → Ir(CH2CHCH2)(CO)2 + CO", "log10 of a ceiling on the calculated channels' forward rate per second at 200, 300 and 400 °C": {"ωB97M-V": [6.3, 6.6, 6.7], "PBE0-D3(BJ)": [5.6, 6.2, 6.6], "r²SCAN-D4": [5.3, 6.1, 6.5], "ωB97M(2)": [5.9, 6.4, 6.7], "CCSD(T)": [6.3, 6.7, 6.7]}}, "O2": {"fastest_at_400_°C": "O2 → 2 O", "log10 of a ceiling on the calculated channels' forward rate per second at 200, 300 and 400 °C": {"ωB97M-V": [-48.3, -38.7, -32.0], "PBE0-D3(BJ)": [-49.1, -39.4, -32.5], "r²SCAN-D4": [-51.4, -41.2, -34.1], "ωB97M(2)": [-47.9, -38.4, -31.7], "CCSD(T)": [-45.8, -36.6, -30.2]}}}}, "simulated_growth": {"about": "Simulated every 25 °C. Growth is the metal's atoms a nm² in the last cycle, and counts from 0.15. It's unlimited, as in chemical vapour deposition, if it's over 30 or if a dose of the precursor by itself still deposits over a quarter as much after 200 to 1,900 s of it, on the shared steps, which lack any traps or routes that this cycle's add. That deposit may then still be changing, by tenfold or more. What one reactant deposits otherwise is named at about that share, and etching is a net loss of the metal. Such rates assume an endless supply of gas. Self-limited growth needn't be saturated, since the cycle may clear the residues that stop a reactant by itself. A window is where growth is self-limited, the metal's share of the deposit is within 9 at.% of the film's, the precursor doesn't go on depositing with its residues, and no foreign solid is named. One is named only if it's favoured at the end of every dose (in unlimited growth, of the precursor's), among the elements and the incomplete set of compounds, nearly all binary, that were calculated. The face also has to hold over one atom a nm² of each of its foreign elements, even if only in whole ligands, so a solid may be favoured within a window too. Of several, the one that gains most for each of its atoms is named, though another may be more stable. All four functionals put every checked deposition from a halide, a carbonyl or RuO4 too far uphill, by about half of its enthalpy's mean size, so a lack of growth, or etching, may be false even where they agree.", "doubt": "As the precursor lands, a ligand already lets go of much of its hold on the metal, so its binding includes that, and its first barriers aren't those of the whole molecule. Whether a search finds such a form is partly chance, and can make similar precursors' binding differ by over 2 eV. The precursor's carbon has no sink in the model's main runs, so any that stays shuts the face, and limits the growth by assumption. A lack of deposition by the precursor alone, or a window's upper end, is therefore no sign that it's stable. In the other limit, if its carbon can also become graphite with no barrier, which may be too easy, the precursor alone first goes on depositing at 175 °C in rev-vdW-DF2. Only bare C atoms and chains become graphite, so any other fragments can jam the face, and delay that by over 100 K. IrO2 or IrO3 leaves as fast as its vapour pressure in the model allows at 325 to 650 °C in rev-vdW-DF2; 500 to 650 °C in r²SCAN+rVV10; 350 to 650 °C in optB88-vdW. That rate is an upper bound, and the pressure can be several powers of ten off, so any etching, onset or end of growth there is unsure. Up to 400 °C the film is etched as IrO3 in only some functionals (50 to 400 °C in RPBE), so that may be their error. At 50 °C that gas's vapour pressure is about 1e-21 Pa in rev-vdW-DF2, 1e-30 Pa in r²SCAN+rVV10, 1e-22 Pa in optB88-vdW and 1e2 Pa in RPBE.", "rev-vdW-DF2": {"°C": [100, 150, 200, 250, 300, 350, 400], "Ir in a cycle": [0, 4.9, 4.9, 5.0, 7.1, 20, 69], "Ir from the precursor alone, with no sink for its carbon": [0, 0, 0.014, 0.17, 2.3, 17, 73], "Ir from the precursor alone, if its residues can form solids, and its carbon graphite, with no barrier": [0, 0.14, 5.9, 38, 440, 3800, 25000], "C left in broken ligands by its first dose": [15, 15, 13, 12, 12, 12, 10], "at_125_°C_where_the_cycles_give_no_growth": {"left_on_each_nm2": {"O*": 13, "CHCHCH*": 4.4, "CCO*": 1.2}, "most_limiting_step": "The face is still slowly filling with O, of which the doses remove less than they bring."}}, "r²SCAN+rVV10": {"outcomes": {"50 to 150 °C": "no growth of Ir, with solid C favoured", "175 to 300 °C": "self-limited growth", "325 to 650 °C": "unlimited growth, with solid C favoured"}, "°C": [100, 150, 200, 250, 300, 350, 400], "Ir in a cycle": [0, 0.06, 5.0, 5.0, 5.9, 11, 45], "Ir from the precursor alone, with no sink for its carbon": [0, 0, 0.008, 0.048, 0.66, 6.9, 44], "Ir from the precursor alone, if its residues can form solids, and its carbon graphite, with no barrier": [0, 0.038, 4.1, 18, 200, 1800, 11000], "still_changing_in_the_last_cycle": "150 °C", "C left in broken ligands by its first dose": [9.3, 15, 14, 13, 13, 12, 12], "at_150_°C_where_the_cycles_give_no_growth": {"left_on_each_nm2": {"O*": 13, "CCO*": 5.3, "CHCHCH*": 2.4}, "most_limiting_step": "CHCHCH* → C2H2* + CH*, in the dose and purge of O2. Its barrier on the bare face is 0.93 eV. Made ten times faster both ways, it raises the growth a few cycles later from 0.057 to 5, the most of 1 tried that pile up no residue. Over the last 20 of 200 more cycles the mean growth is 5 with that haste, and 0.018 without."}}, "optB88-vdW": {"outcomes": {"50 to 150 °C": "no growth of Ir, with solid C favoured", "175 to 225 °C": "self-limited growth", "250 to 575 °C": "unlimited growth, with solid C favoured", "600 to 650 °C": "etching"}, "°C": [100, 150, 200, 250, 300, 350, 400], "Ir in a cycle": [0, 0.14, 4.9, 7.4, 23, 64, 180], "Ir from the precursor alone, with no sink for its carbon": [0, 0, 0.23, 3.1, 20, 63, 180], "Ir from the precursor alone, if its residues can form solids, and its carbon graphite, with no barrier": [0, 0.051, 5.2, 20, 230, 2200, 14000], "C left in broken ligands by its first dose": [15, 15, 14, 12, 12, 11, 9.3], "at_150_°C_where_the_cycles_give_no_growth": {"left_on_each_nm2": {"O*": 13, "CHCHCH*": 4.7, "CCO*": 0.38, "IrO*": 0.17}, "most_limiting_step": "CHCHCH* → C2H2* + CH*, in the dose and purge of O2. Its barrier on the bare face is 1.00 eV. Made ten times faster both ways, it raises the growth a few cycles later from 0.14 to 4.9, the most of 22 tried that pile up no residue. Over the last 20 of 200 more cycles the mean growth is 4.9 with that haste, and 0.13 without."}}, "RPBE": {"outcomes": {"50 to 100 °C": "etching, with solid C favoured", "125 to 650 °C": "etching"}, "°C": [100, 150, 200, 250, 300, 350, 400], "Ir in a cycle": [-20000, -13000000, -12000000, -10000000, -8800000, -7600000, -6500000], "Ir from the precursor alone, with no sink for its carbon": [0, 0, 0.0063, 0.0071, 0, 0, 0], "Ir from the precursor alone, if its residues can form solids, and its carbon graphite, with no barrier": [0.029, 0.2, 6.5, 57, 630, 5000, 28000], "C left in broken ligands by its first dose": [11, 11, 9.8, 9.8, 8.2, 6.9, 7.0]}, "rev-vdW-DF2, if every adsorbate crowds every other": {"50 to 125 °C": "no growth of Ir, with solid C favoured", "150 to 200 °C": "self-limited growth, with solid C favoured", "225 to 275 °C": "self-limited growth", "300 to 500 °C": "unlimited growth, with solid C favoured", "525 to 650 °C": "etching"}}, "one_simulated_cycle": {"about": "Cycle 3 of rev-vdW-DF2's simulation at 225 °C, on each nm². Only the largest amounts are given.", "doses": [{"dose": "Ir(CH2CHCH2)(CO)3", "gases_given_off_less_taken_up": {"CO2(g)": 11, "H2(g)": 6.7, "Ir(CH2CHCH2)(CO)3(g)": -4.9, "CO(g)": 3.4, "H2O(g)": 2.0, "C2H2(g)": 1.1}, "left_after_its_purge": {"CHC*": 4.2, "C*": 3.5, "C2H2*": 0.14, "H*": 0.08}}, {"dose": "O2", "gases_given_off_less_taken_up": {"O2(g)": -20, "CO2(g)": 12, "H2O(g)": 2.3}, "left_after_its_purge": {"O*": 13}}]}, "simulated_window_up_to_400_°C": {"rev-vdW-DF2": "150 to 275 °C", "r²SCAN+rVV10": "175 to 300 °C", "optB88-vdW": "175 to 225 °C", "RPBE": "none", "agreement": "The functionals disagree on whether there is one.", "rev-vdW-DF2, if every adsorbate crowds every other": "225 to 275 °C", "rev-vdW-DF2, if the steps whose tops weren't found have no barrier": "150 to 275 °C", "what the precursor's own deposition leaves of each window if its carbon can also become graphite with no barrier": {"rev-vdW-DF2": "150 °C", "r²SCAN+rVV10": "175 °C", "optB88-vdW": "175 °C"}, "caveat": "Within rev-vdW-DF2's window, a long dose of the precursor by itself favours solid C. It might go on decomposing on that solid, which the model can't show, so a real window may end far lower.", "solids_within_a_cycle": "At 225 °C rev-vdW-DF2 favours solid C after Ir(CH2CHCH2)(CO)3, by 1.43 eV an atom; and IrO2 after O2, by 0.49 eV an atom. The model keeps such atoms on top, for another dose to remove, so a real film may be less pure, or that solid."}}